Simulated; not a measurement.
{"formula": "Ag2PdBr2Cl2", "space_group": "Cmce", "property": "relaxed structure and formation energy", "method": {"name": "r²SCAN+rVV10", "program": "dft"}, "notes": ["A learned potential took the relaxation's first steps, and DFT finished it. No distortion of lower symmetry was looked for, except any that an order of spins or orbitals brings, so the crystal may be unstable against one.", "The hull is built from a list of measured and predicted phases of these elements, in the same method. Most of those were relaxed by a learned potential and then loosely by DFT, which in a few left the potential's cell as it was.", "In our tests the cohesive energies of 22 transition metals missed by 0.4 eV per atom on average, and a compound carries its elements' errors in proportion.", "Our list of phases has no other structure of this formula, so none was compared.", "r²SCAN+rVV10 puts Cu's and Ag's filled d levels too high, so such a compound's gap is typically 1 to 2 eV too narrow, and can close."], "values": {"formation_energy_eV_per_atom": -0.538, "energy_above_hull_meV_per_atom": 18, "cohesive_energy_eV_per_atom": 2.88, "band_gap_eV": 0.88, "gap_is_direct": false, "least_direct_gap_eV": 0.98, "density_g_per_cm3": 5.36, "volume_Å3_per_atom": 24.48, "magnetic_order": "none", "dimensions_of_bonding": 3, "is_polar": false, "nearest_neighbours_Å": {"Pd–Cl": 2.32, "Pd–Br": 2.45, "Ag–Cl": 2.64}, "neighbours": {"Ag": "2 Cl at 2.64 Å and 4 Br (2 at 2.80 and 2 at 3.03 Å) [AgCl₂Br₄ octahedron, angles 73 to 104°]", "Pd": "2 Cl at 2.32 Å and 2 Br at 2.45 Å [PdCl₂Br₂ square]", "Br": "1 Pd at 2.45 Å and 4 Ag (2 at 2.80 and 2 at 3.03 Å)", "Cl": "1 Pd at 2.32 Å and 2 Ag at 2.64 Å"}, "shortest_distances_of_other_pairs_Å": {"Ag–Pd": 3.77}, "lowest_mixture_of_other_formulas": [{"formula": "AgCl", "space_group": "Fm-3m", "share_of_atoms": 0.571, "formation_energy_eV_per_atom": -0.673, "structure_is_from": "the Materials Project"}, {"formula": "PdBr2", "space_group": "P2_1/c", "share_of_atoms": 0.429, "formation_energy_eV_per_atom": -0.4, "structure_is_by_analogy": true}], "energy_above_that_mixture_meV_per_atom": 18}, "structure": {"cell": {"a": 10.129, "b": 8.194, "c": 8.259}, "sites": [["Ag", "8e", 0.25, 0.2302, 0.25], ["Pd", "4a", 0, 0, 0], ["Br", "8d", 0.2422, 0, 0], ["Cl", "8f", 0, 0.193, 0.7951]], "relaxed_in": "r²SCAN+rVV10", "before_relaxation": {"source": "a calculated one, made by putting other elements into a structure from the Materials Project or the Crystallography Open Database and relaxing it with the learned potential PET-OMat", "space_group": "Cmce", "cell": {"a": 10.343, "b": 8.467, "c": 8.419}, "sites": [["Ag", "8e", 0.25, 0.2334, 0.25], ["Pd", "4a", 0, 0, 0], ["Br", "8d", 0.2378, 0, 0], ["Cl", "8f", 0, 0.1978, 0.8076]]}}, "notes_on_the_results": {"notes": ["Through its 4 Br and 2 Cl, Ag shares edges with 4 Ag and 2 Pd, and corners with 6 Ag (Ag–Cl/Br–Ag 148 to 177°) and 2 Pd. Through its 2 Br and 2 Cl, Pd shares edges with 4 Ag, and corners with 4 Ag.", "The formation energy is relative to fcc Ag, fcc Pd (ferromagnetic in r²SCAN+rVV10, unlike the real metal; the moments lower that metal by about 10 meV per Pd atom), solid Br₂ and Cl₂ molecules.", "No lower state came from starting with parallel or opposed spins.", "The band gap is indirect, from Γ to a point near k = (0, 0.6, 0). The least direct gap lies at the zone-boundary point k = (1, 0, 0). Here k is in the reciprocal axes of the conventional cell."], "on_the_method": {"known_error": "On compounds with a large volume per atom in our tests, it missed measured formation enthalpies by 0.06 eV per atom and volumes by 1.7% on average. Its competing phases and elements may have used any of our builds. Put on one zero, their energies agreed within 0.13 meV per atom in nine of ten, but about one magnetic run in fifty ended in another state."}}, "run_times": {"relaxation_and_ground_state": ["The learned potential PET-MAD, first guess at the structure, which DFT may not use (14 atoms): 9 s on 4 vCPUs (AMD EPYC).", "r²SCAN+rVV10 single point, 3 runs (14 atoms): from 10 s (36 k-points, light settings) to 37 s (128 k-points) on 4 vCPUs (Intel Xeon), summing to 69 s.", "r²SCAN+rVV10 single point (14 atoms, 36 k-points, spin-polarised, light settings): 9 s on 16 vCPUs (Intel Xeon).", "r²SCAN+rVV10 relaxation (14 atoms, 60 k-points, 5 steps): 14 s on 16 vCPUs (Intel Xeon).", "r²SCAN+rVV10 single point with band energies, 2 runs (14 atoms, 60 k-points): 9 s (bands at 32 k-points) and 12 s (bands at 79 k-points) on 16 vCPUs.", "r²SCAN+rVV10 single point with band energies (14 atoms, 60 k-points, bands at 17 k-points): 28 s on 4 vCPUs (Intel Xeon).", "Together these used 19 vCPU-minutes."]}}